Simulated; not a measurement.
{"formula": "CdAs2", "space_group": "I4_122", "property": "point defect", "of": {"defect": "N on As's site"}, "method": {"name": "HSE06 supercell at one k-point, with the atoms held where r²SCAN+rVV10 left them after a search in PBEsol, and corrected for its size", "program": "VASP 6.6.1, with our DFT code for the band gap and the permittivities, and pydefect 0.10.1 for the correction", "known_error": "This sort of defect wasn't checked systematically, but donors' levels deeper than 0.1 eV were 0.3 eV from measured ones on average, and anion vacancies' 0.5 eV."}, "notes": ["Charges from +2 to −2 were calculated, in a supercell of 48 atoms whose images lie 11.3 Å apart. There, at one mean-value k-point, away from Γ, VASP relaxed 16 defect structures with PBEsol, and then, with r²SCAN+rVV10, the best at each charge that the defect held. A relaxation stops, often at its first step in the second functional, once it is predicted to gain under 4 meV more in the first or 8 meV in the second, and that gain is counted. One that runs out of steps may have up to 50 meV left. The size correction (after Kumagai and Oba) uses a static permittivity of 17.2 to 18.6 by axis.", "An electron that might trap itself beside it wasn't sought. Only the nearest neighbours are listed, so longer bonds may be left out."], "caution": "The crystal's structure or ground state is in some doubt; see the notes after the results.", "structure": {"cell": {"a": 7.981, "c": 4.691}, "sites": [["Cd", "4a", 0, 0, 0], ["As", "8f", 0.4396, 0.25, 0.125]], "relaxed_in": "r²SCAN+rVV10", "starting_structure": "a calculated one from the Materials Project"}, "values": {"host_band_gap_eV": 0.93, "stable_charges": [0], "transition_levels": []}, "ground_state": {"method": "r²SCAN+rVV10", "program": "our DFT code", "energy_above_hull_meV_per_atom": 0, "magnetic_order": "none"}, "notes_on_the_results": {"notes": ["VASP then ran HSE06 on three of the defect's structures and on the perfect cell, with the atoms held. Those are the states that were stable in r²SCAN or might become so, and the hybrid hasn't tested any other charge. The valence-band top is the perfect cell's highest level, moved by r²SCAN's step from its k-point to the true top, and the gap of 0.9 eV is HSE06's by our DFT code.", "The defect is neutral at every Fermi level, with no level found in the gap. No positive state was found to be stable in the gap (though the crossing (+1/0) lies only 0.01 eV inside the valence band). No negative state was found to be stable in the gap.", "Counting from the valence-band top, the study from r²SCAN+rVV10's energies, in the same gap, has no level in the gap.", "At a charge of 0, it has 2 As at 1.93 Å and 2 Cd at 2.46 Å, where As had 2 As at 2.44 Å and 2 Cd at 2.70 Å, and lies 0.4 Å off the site.", "The remaining notes are on the crystal's structure and ground state.", "At its size, the gap in r²SCAN+rVV10 is typically 20 to 40% too narrow, by our tests, and can be under half the real one."]}, "run_times": {"this_property": ["Our DFT code, r²SCAN single point, 2 runs (6 atoms): 3 s (81 k-points) and 14 s (256 k-points) on 4 vCPUs (AMD EPYC).", "Our DFT code, r²SCAN single point with band energies, 3 runs (6 atoms): from 12 s (160 k-points, bands at 6 k-points) to 20 s (160 k-points, bands at 84 k-points) on 4 vCPUs (AMD EPYC), summing to 46 s.", "Our DFT code, HSE06 single point with band energies (6 atoms, 6×6×6 k-mesh, bands at 3 k-points): 85 s on 16 vCPUs (AMD EPYC).", "Our DFT code, r²SCAN DFPT Γ-point phonons, permittivity and Born charges with their ground state (6 atoms, 160 k-points, 1,215-point k-mesh for the density and further k-points of its own for the field's response): 59 s on 16 vCPUs (AMD EPYC).", "pydefect, finite-size charge corrections, 20 runs: 2 to 4 s each on 4 vCPUs (Intel Xeon), summing to 42 s.", "Its runs, timed or not, include those on the perfect crystal, and the semilocal search for the defect's structures."]}}